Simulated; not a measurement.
{"formula": "Li3Gd(BO3)2", "space_group": "P2_1/c", "property": "electronic permittivity and Born charges", "method": {"name": "HSE06 perturbation theory, with the ions held, on the structure from r²SCAN, in its magnetic order", "program": "dft", "known_error": "In our tests of HSE06 on 15 magnetic insulators, beside four in which it gave no value or didn't finish, the electronic permittivity was typically 6% from the measured one, and no crystal's mean error was much over 10%, except in two compounds of Eu, whose values were 20 and 51% too high."}, "notes": ["The indices and the reflectance, at normal incidence, hold well below the gap and above the vibrations, and the polarisability is by Clausius and Mossotti's relation. A single permittivity is a mean over directions, and the single index and the reflectance follow from the mean electronic permittivity. The principal indices are listed lowest first, and the birefringence is their spread.", "Tensors have x along a and y in the plane of a and b, and a Born tensor is that of the atom at its site's listed position, with a row for each direction of the field. An element's sites are numbered in the structure's order.", "The structure's stability wasn't tested in HSE06.", "The remaining notes are on the crystal's structure and ground state.", "The gap in r²SCAN is typically 20 to 30% too narrow, by our tests.", "r²SCAN can choose the wrong magnetic order, or give one to a crystal that really has none."], "caution": "The crystal's structure or ground state is in some doubt; see the notes after the results.", "values": {"electronic_permittivity": 2.75, "refractive_index": 1.66, "principal_refractive_indices": [1.625, 1.656, 1.692], "birefringence": 0.066, "reflectance_below_the_gap": 0.061, "electronic_polarisability_Å3_per_formula_unit": 11.0, "electronic_permittivity_tensor": [[2.85, 0, -0.03], [0, 2.64, 0], [-0.03, 0, 2.75]], "born_charges_e": [{"site": "Li1", "mean": 1.05, "tensor": [[1.01, 0.04, 0], [-0.03, 0.96, 0], [0.03, 0.11, 1.19]]}, {"site": "Li2", "mean": 1.07, "tensor": [[1.09, 0.11, -0.02], [0.07, 1.07, 0.07], [-0.05, 0.09, 1.06]]}, {"site": "Li3", "mean": 1.01, "tensor": [[0.92, 0.01, 0.01], [0.04, 1.01, -0.11], [-0.04, -0.15, 1.09]]}, {"site": "Gd", "mean": 3.64, "tensor": [[3.84, -0.19, -0.02], [0.2, 3.54, -0.32], [-0.03, -0.19, 3.54]]}, {"site": "B1", "mean": 1.98, "tensor": [[2.97, -0.33, -0.13], [-0.63, 1.11, -0.6], [0.16, -0.61, 1.87]]}, {"site": "B2", "mean": 1.92, "tensor": [[1.97, 0.95, -0.02], [1.1, 1.48, -0.23], [-0.26, -0.36, 2.31]]}, {"site": "O1", "mean": -1.73, "tensor": [[-2.13, 0.17, 0.31], [0.29, -1.44, 0.37], [0.19, 0.39, -1.62]]}, {"site": "O2", "mean": -1.85, "tensor": [[-2.64, -0.63, -0.23], [-0.68, -1.59, -0.4], [-0.3, -0.37, -1.32]]}, {"site": "O3", "mean": -1.76, "tensor": [[-1.84, 0.21, -0.06], [0.27, -1.42, 0.29], [-0.07, 0.29, -2.01]]}, {"site": "O4", "mean": -1.69, "tensor": [[-1.88, -0.38, 0.06], [-0.54, -1.51, -0.03], [0.12, 0.07, -1.69]]}, {"site": "O5", "mean": -1.78, "tensor": [[-1.72, 0.46, -0.05], [0.51, -1.48, -0.1], [-0.01, -0.08, -2.15]]}, {"site": "O6", "mean": -1.86, "tensor": [[-1.58, 0.51, 0.14], [0.42, -1.73, -0.39], [0.25, -0.5, -2.28]]}]}, "structure": {"cell": {"a": 8.732, "b": 6.393, "c": 10.071, "beta": 117.01}, "sites": [["Li", "4e", 0.1054, 0.2437, 0.478], ["Li", "4e", 0.2041, 0.5613, 0.1662], ["Li", "4e", 0.3366, 0.7209, 0.5419], ["Gd", "4e", 0.3175, 0.0265, 0.2995], ["B", "4e", 0.0409, 0.6632, 0.8235], ["B", "4e", 0.4482, 0.1702, 0.1066], ["O", "4e", 0.0888, 0.7108, 0.7132], ["O", "4e", 0.1176, 0.2097, 0.6871], ["O", "4e", 0.1643, 0.5598, 0.9484], ["O", "4e", 0.2968, 0.0636, 0.0595], ["O", "4e", 0.4401, 0.6788, 0.2424], ["O", "4e", 0.4905, 0.2163, 0.5125]], "relaxed_in": "r²SCAN", "starting_structure": "a measured one from the Crystallography Open Database"}, "ground_state": {"method": "r²SCAN", "program": "dft", "energy_above_hull_meV_per_atom": 0, "magnetic_order": "antiferromagnetic", "kind_of_order_is_decided_in_this_method": false}, "notes_on_the_results": {"notes": ["The remaining notes are on the crystal's structure and ground state.", "The magnetic order is undecided, since the lowest states are too close to rank with confidence."]}, "run_times": {"this_property": ["HSE06 single point (48 atoms, 9 k-points, spin-polarised): 2.3 min on 16 vCPUs (Intel Xeon).", "HSE06 DFPT permittivity and Born charges with their ground state (48 atoms, 9 k-points, further k-points of its own for the field's response, spin-polarised): 9.2 min on 32 vCPUs (Intel Xeon).", "Together these used 5.5 vCPU-hours."]}}